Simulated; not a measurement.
{"formula": "TlMo2O2Cl7", "space_group": "P-1", "property": "band gap and magnetic moments under pressure", "method": {"name": "r²SCAN+U+rVV10 (U = 2.7 eV on Mo), from cells of slightly less and more volume with the shape and atoms relaxed, at 0 K", "program": "dft", "known_error": "In our tests of r²SCAN on nine mostly stiff crystals without moments, the gap's dE/d ln V was on average 1.0 eV from the measured one and its dE/dP 7 meV per GPa, though a soft crystal's error per GPa can be many times that, and those tests say nothing of a magnet's slopes."}, "notes": ["The slopes leave out spin–orbit coupling, which can change them.", "The remaining notes are on the crystal's structure and ground state.", "r²SCAN+U+rVV10 can choose the wrong magnetic order, or give one to a crystal that really has none.", "A U can give moments to a compound with one d electron that really has none, as it does the metal SrVO₃, and VO₂, whose ions really pair."], "caution": "The crystal's structure or ground state is in some doubt; see the notes after the results.", "values": {"gap_slope_with_pressure_meV_per_GPa": -91.8, "gap_slope_with_log_volume_eV": 1.63, "least_direct_gap_slope_with_log_volume_eV": 1.63, "log_moment_slope_with_log_volume": 0.06, "hydrostatic_bulk_modulus_GPa": 17.8}, "structure": {"cell": {"a": 6.85, "b": 9.116, "c": 9.927, "alpha": 105.28, "beta": 90.28, "gamma": 107.77}, "sites": [["Tl", "2i", 0.2298, 0.2592, 0.4366], ["Mo", "2i", 0.218, 0.6414, 0.2885], ["Mo", "2i", 0.3609, 0.1288, 0.9066], ["O", "2i", 0.0057, 0.4886, 0.231], ["O", "2i", 0.243, 0.2651, 0.9404], ["Cl", "2i", 0.0785, 0.8564, 0.3438], ["Cl", "2i", 0.0908, 0.8898, 0.845], ["Cl", "2i", 0.2483, 0.6604, 0.5291], ["Cl", "2i", 0.2821, 0.6876, 0.054], ["Cl", "2i", 0.4104, 0.0982, 0.1349], ["Cl", "2i", 0.417, 0.092, 0.6635], ["Cl", "2i", 0.4724, 0.5106, 0.2618]], "relaxed_in": "r²SCAN+U+rVV10 (U = 2.7 eV on Mo)", "starting_structure": "a calculated one from the Materials Project"}, "ground_state": {"method": "r²SCAN+U+rVV10", "program": "dft", "energy_above_hull_meV_per_atom": 30, "band_gap_eV": 2.52, "band_gap_with_spin_orbit_eV": 2.51, "magnetic_order": "antiferromagnetic"}, "notes_on_the_results": {"notes": ["With 2% less and more volume (steps of 0.02 in ln V), and the shape and atoms relaxed, in the same magnetic order, the pressure changes by +0.38 and −0.33 GPa, which is a bulk modulus of 17.8 GPa. Each 1% of volume changes a by 0.41%, b by 0.35% and c by 0.22%, and the angles too.", "The r²SCAN+U+rVV10 gap changes by −34 meV when squeezed and by +31 meV when stretched, so dE/d ln V is 1.63 eV and dE/dP is −91.8 meV per GPa.", "The gap stays direct, so the least direct gap has nearly the same slope.", "The integral of the spin density's size, which is 0.22 μB per atom, changes by −0.12% when squeezed and by +0.11% when stretched, so d ln m/d ln V is 0.06.", "The remaining notes are on the crystal's structure and ground state.", "The gap in r²SCAN+U+rVV10 may be too narrow, but a U on Mo or W can also open a gap in a crystal that is really a metal."]}, "run_times": {"this_property": ["r²SCAN+U+rVV10 relaxation in a fixed cell, 11 runs (24 atoms, 72 k-points, spin-polarised): from 84 s (3 steps) to 7.2 min (7 steps) on 16 vCPUs, summing to 46 min.", "r²SCAN+U+rVV10 single point with band energies, 3 runs (24 atoms, 72 k-points, bands at 51 k-points, spin-polarised): 92 s to 2.0 min each on 16 vCPUs (Intel Xeon), summing to 5.2 min.", "Together these used 14 vCPU-hours."]}}